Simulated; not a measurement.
{"what": "Modifying a surface, as before an etch: added HCl, on bare 4H-SiC(11-20)", "coverage": "4 HCl molecules in the cell, which is 3.7 per nm², or 2 for each (1×1) cell of the unreconstructed face", "series": "The coverage changes, through 1, 4, 8, 12 and 16 in the cell.", "method": "Plane-wave PAW DFT in our DFT code, with a smooth cutoff centred on 570 eV, a Γ-centred 3×3 mesh, a dipole correction, and Gaussian smearing of 0.02 eV, extrapolated to zero. Slabs and gases were relaxed in r²SCAN+rVV10. RPBE, rev-vdW-DF2 and HSE06 are single points on the r²SCAN+rVV10 structures and lattice, and of those only rev-vdW-DF2 has dispersion. The cell keeps the untreated lattice, so a modified layer can be strained. Energies have no zero-point, thermal or spin–orbit terms, and none is a barrier. Each slab's energy had a search for lower electronic states, spin-polarised ones included (a lighter one in HSE06). Each gas is the lowest of a few shapes, in each functional's own lowest spin, which needn't be the measured ground state.", "starting_surface": "C₅₆Si₅₆, over 107.2 Å². The slab was cut from the bulk crystal, with 7 atomic layers and a bare, relaxed back. The lowest 3 are held. The best arrangements from annealing with the learned potential PET-MAD-S were at most 0.01 eV lower in DFT.", "search": "Basin hopping with short anneals, on the learned potentials PET-MAD-XS and PET-MAD-S (1.6), which have no spin, tried 9,048 structures, with the added atoms on the surface, in its bonds and beneath it. The lowest structures with other added elements were also tried here, first on a learned potential. The surface's own atoms could move, but none was added or lost. A structure didn't count if a molecule had come off (but for a hydride that hydrogen bonds hold), if two like added atoms had bonded, if one lay among the held atoms, or if it stood over 6 Å above the starting top. DFT calculated 16 of them and relaxed 5, with PET-MAD-S choosing the optimiser's steps. The lowest in this cell needn't be the real surface's form, nor one that it can reach.", "known_errors": "This kind's check against measurements passed for structures, and missed for energies and levels. In r²SCAN+rVV10, 25 bond lengths of adatoms on metals, Si and Ge were off by a mean 1.3% (0.03 Å), and the commonest site was right in all 30 layers, though for I on Ni(100) the lowest structure was a rebuilt one, and not the measured overlayer. It overbound H, O, Cl and I on metals by a mean 12% of the bond to the free atom (0.41 eV in 14 cases, against a mark of 8%), and by 28% in the four with a halogen. On those 14, rev-vdW-DF2 erred by 12% and RPBE by 5%. They take the lowest calculated coverage, which can be below the measured one. In r²SCAN+rVV10, eight changes of a work function, ionisation energy or electron affinity were off by a mean 38% (0.51 eV, against a mark of 25%), and 11 of 12 measured signs were right. The largest error was 87% (2.6 eV), for O on diamond, where the search found a rebuilt layer that the real surface needn't have. No binding energy was checked on a semiconductor. Against nine measured enthalpies of reactions among main-group gases, the bare electronic energies were off by a mean 2% (0.16 eV) in r²SCAN+rVV10, 8% in RPBE, 5% in rev-vdW-DF2 and 2% in HSE06. Against four of tungsten's fluorides, which also lack spin–orbit coupling, r²SCAN+rVV10 overbound by a mean 7% (0.9 eV). Removal energies haven't been checked against measurements, and aren't etch rates. They can jump by several eV between coverages, with how well the hole heals. Of about 1,600 whose remaining atoms another calculation also reached, a fifth were over 10% lower with the rest in its lowest known form. RPBE's removal energies can be far below the others'. In one test each on Si, TiN and HfO₂, relaxing the slabs in RPBE at its own volume raised them by 1, 5 and 19% (up to 0.65 eV), which closed under a fifth of that difference. A second search, twice as hard and from another seed, ended over 0.05 eV a cell above or below the first in 3 of 78 plain overlayers, and in 33 of 76 rebuilt layers. Those 33 differed by a median 3% of the mean reaction energy (0.04 eV), and four by over 10%. On the same structures and one k-point, VASP differed from our DFT code by a mean 0.7% in both 173 reaction energies (0.01 eV) and 100 removal energies (0.03 eV).", "lowest_structure_in_r²SCAN+rVV10": "The added atoms lie on the surface, and break none of its back bonds. Still whole: 0 of the 4 HCl.", "reaction_energies_eV (negative is downhill)": [{"reaction": "HCl(g) → HCl(surface, split or whole)", "mean_from_the_starting_surface": {"r²SCAN+rVV10": -3.59, "RPBE": -2.87, "rev-vdW-DF2": -3.39, "HSE06": -3.34}, "methods_on_its_sign": "they agree", "mean_from_1_to_4_in_the_cell": {"r²SCAN+rVV10": -3.63, "RPBE": -2.9, "rev-vdW-DF2": -3.43, "HSE06": -3.39}}], "taking_off_an_atom": {"about": "The energy to take one atom of the surface into the gas, alone or with ligands from within 5 Å. PET-MAD-S ranked up to 12 unlike atoms that have enough within that reach, mostly with only their own and the nearest others, and DFT relaxed what the easiest of those left behind. That had no further search, so each value is an upper bound on its reaction's energy in this cell. A lone atom was taken from a modified site. Bonds and moves are net changes, since a like atom can drop into the hole. Only these products were tried.", "from_the_starting_surface": [{"leaves_as": "Si(g)", "its_unpaired_electrons_in_r²SCAN+rVV10": 2, "energy_eV": {"r²SCAN+rVV10": 7.31, "RPBE": 6.17, "rev-vdW-DF2": 6.78, "HSE06": 7.17}, "methods_on_the_sign": "they agree", "bonds_cut": {"C–Si": 3}, "net_bonds_gained_by_the_rest": {"C–C": 2, "C–Si": -2}, "atoms_tried": 3, "largest_move_of_the_rest_Å": 2.42, "with_the_rest_in_its_lowest_known_form": {"about": "Another calculation reached a lower structure of the remaining atoms, by taking SiS off the surface with added S (1 in the cell). Getting there from this one may take several hops, which weren't calculated.", "energy_eV": {"r²SCAN+rVV10": 7.08, "RPBE": 5.91, "rev-vdW-DF2": 6.54, "HSE06": 6.98}}}]}, "the_modified_layer": {"about": "All in r²SCAN+rVV10, as means over each group. For the surface's own atoms, two numbers are the values before and after the modification. Bonds are judged by distance. A back bond joins two of the starting surface's atoms, other than H and terminal groups, and counts as broken once it's 25% longer or another atom has gone into it. ICOHP (more negative for a stronger covalent bond, and not a bond energy) and the bond order ICOBI come from our DFT code's own, still provisional projection, and compare only between bonds of the same elements. Bader's charges are left out where their basins are in doubt. Löwdin's depend on the projection, and show only trends.", "added_atoms": [{"atoms": "4 Cl, bonded to 1 Si", "height_over_those_Å": 1.82, "Bader_charge_e": -0.79, "Löwdin_charge_e": -0.25, "Cl–Si": {"length_Å": 2.078, "ICOHP_eV": -7.27, "ICOBI": 0.85}}, {"atoms": "4 H, bonded to 1 C", "height_over_those_Å": 0.9, "Bader_charge_e": 0.09, "Löwdin_charge_e": 0.23, "H–C": {"length_Å": 1.095, "ICOHP_eV": -8.02, "ICOBI": 0.87}}], "lowest_and_highest_added_atom_over_the_starting_top_Å": [0.85, 1.82], "mean_distance_to_the_nearest_like_added_atom_Å": {"H": 5.13, "Cl": 5.31}, "the_surface's_atoms": [{"atoms": "4 C, bonded to 1 H of the added atoms", "rise_Å": -0.05, "Bader_charge_e": [-2.78, -2.24], "change_of_Löwdin_charge_e": 0.1, "back_bonds_an_atom": {"before": 3.0, "kept": 3.0}, "kept_back_bonds": {"to": "Si", "length_Å": [1.799, 1.859], "ICOHP_eV": [-8.53, -7.32], "ICOBI": [1.011, 0.844]}}, {"atoms": "4 Si, bonded to 1 Cl of the added atoms", "rise_Å": 0.23, "Bader_charge_e": [2.76, 2.95], "change_of_Löwdin_charge_e": -0.04, "back_bonds_an_atom": {"before": 3.0, "kept": 3.0}, "kept_back_bonds": {"to": "C", "length_Å": [1.796, 1.849], "ICOHP_eV": [-8.46, -7.39], "ICOBI": [1.013, 0.837]}}], "broken_back_bonds_in_the_cell": 0}, "levels_eV": {"about": "The edges are the highest filled and lowest empty levels on the mesh, from the vacuum over the top face. The whole slab's are often states of its untreated back, so the upper half's take only levels with a third or more of their weight above about the starting slab's middle, and can jump by 1 eV or more as a level crosses that share. They are a thin slab's, which may be surface states, and aren't the bulk's ionisation energy or electron affinity.", "edges": {"r²SCAN+rVV10": {"before": {"whole_slab": [-5.64, -4.63], "upper_half": [-5.64, -4.63]}, "after": {"whole_slab": [-5.99, -4.76], "upper_half": [-6.29, -4.25]}}, "HSE06": {"before": {"whole_slab": [-5.95, -4.39], "upper_half": [-5.95, -4.39]}, "after": {"whole_slab": [-6.36, -4.58], "upper_half": [-6.67, -4.0]}}}, "rise_of_the_vacuum_level_over_the_held_atoms'_potential": {"r²SCAN+rVV10": 0.26, "RPBE": 0.29, "rev-vdW-DF2": 0.22, "HSE06": 0.32}}, "other_structures": {"others_that_r²SCAN+rVV10_relaxed_to_within_0.01_to_0.2_eV_a_cell": 0, "some_with_other_sites_or_bonds (which needn't be the next lowest)": [{"r²SCAN+rVV10_energy_above_this_one_eV_a_cell": 2.01, "added_atoms": "4 H bonded to 1 C; 3 Cl bonded to 1 Si; 1 Cl bonded to 2 Si. Broken bonds of the surface's own: 1."}]}, "structure": {"about": "Relaxed in r²SCAN+rVV10, in Cartesian Å, and without its 64 deepest atoms.", "cell": [[10.652, 0.0, 0.0], [0.0, 10.068, 0.0], [0.0, 0.0, 29.0]], "added": ["Cl 6.17 0.48 13.11", "Cl 9.81 5.51 13.11", "Cl 0.85 0.48 13.11", "Cl 4.48 5.51 13.11", "H 4.84 7.84 12.14", "H 10.17 7.84 12.14", "H 5.82 2.81 12.14", "H 0.49 2.81 12.14"], "others": ["Si 5.29 0.01 11.29", "Si 5.36 5.04 11.29", "Si 10.62 0.01 11.29", "Si 0.04 5.04 11.29", "C 5.34 8.23 11.24", "C 0.01 8.23 11.24", "C 5.32 3.19 11.24", "C 10.65 3.19 11.24", "C 7.03 5.72 11.15", "C 8.95 0.68 11.15", "C 1.71 5.72 11.15", "C 3.63 0.68 11.15", "Si 6.97 7.44 11.03", "Si 1.64 7.44 11.03", "Si 9.01 2.40 11.03", "Si 3.69 2.40 11.03", "C 4.42 5.65 9.76", "C 9.75 5.65 9.76", "C 0.91 0.62 9.76", "C 6.23 0.62 9.76", "Si 2.68 0.02 9.75", "Si 2.66 5.05 9.75", "Si 7.98 5.05 9.75", "Si 8.00 0.02 9.75", "Si 9.76 7.53 9.72", "Si 4.43 7.53 9.72", "Si 6.23 2.50 9.72", "Si 0.90 2.50 9.72", "C 8.01 8.20 9.72", "C 2.68 8.20 9.72", "C 2.65 3.17 9.72", "C 7.98 3.17 9.72", "Si 10.65 10.06 8.20", "Si 0.01 5.03 8.20", "Si 5.33 10.06 8.20", "Si 5.33 5.03 8.20", "C 0.00 8.17 8.19", "C 5.33 8.17 8.19", "C 0.00 3.14 8.19", "C 5.33 3.14 8.19", "C 7.11 5.65 8.17", "C 1.78 5.65 8.17", "C 3.55 0.61 8.17", "C 8.87 0.61 8.17", "Si 1.78 7.53 8.17", "Si 7.10 7.53 8.17", "Si 3.56 2.50 8.17", "Si 8.88 2.50 8.17"]}, "run_times": ["r²SCAN+rVV10 relaxation of the starting surface in our DFT code, with other functionals' single points (112 atoms): 855 s on 16 vCPUs (Intel Xeon).", "r²SCAN+rVV10 relaxations of a gas in our DFT code, with other functionals' single points, 3 runs (1 to 2 atoms): 291 to 470 s each on 8 vCPUs (AMD EPYC).", "relaxations with the treatment undone, on the learned potential PET-MAD-S (1.6): 21 s on 16 vCPUs (AMD EPYC 9755).", "r²SCAN+rVV10 relaxations of the surfaces that products leave behind, in our DFT code, with other functionals' single points, 2 runs (111 to 118 atoms): 2,170 to 4,092 s each on 16 vCPUs (Intel Xeon).", "HSE06 single points in our DFT code, from r²SCAN+rVV10's states, 2 runs (112 to 118 atoms): 55 to 65 s each on one H100.", "basin hopping on the learned potentials PET-MAD-XS and PET-MAD-S (1.6), 2 runs (120 atoms): 1,763 to 2,471 s each on 16 vCPUs (AMD EPYC, Intel Xeon).", "r²SCAN+rVV10 relaxations of a coverage's candidates in our DFT code, with other functionals' single points (120 atoms): 1,819 s on 16 vCPUs (AMD EPYC).", "relaxations with a learned potential, and not DFT, 2 runs (120 atoms): 1 s each on one shared H100.", "a look for atoms to remove, on the learned potential PET-MAD-S (1.6): 28 s on 16 vCPUs (Intel Xeon)."]}